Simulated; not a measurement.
{"formula": "Mg6PdBi2", "space_group": "P-62m", "property": "plasma frequency and Fermi velocity", "method": {"name": "r²SCAN", "program": "The DFT code and BoltzTraP2 26.3.1", "known_error": "In our tests on 28 metals, its plasma frequencies missed the measured ones by 13% in the median and were mostly too high, most of all in the magnets Fe and FeSn, at 1.7 and 2.6 times the measured."}, "notes": ["BoltzTraP2 interpolated the bands from 561 irreducible k-points. The sums over the Fermi surface are at 300 K, without spin–orbit coupling. The plasma frequency is Drude's, unscreened. All electrons are taken to have one mean free path λ, which isn't calculated. Correlations that make electrons heavier are left out."], "values": {"plasma_frequency_eV": 4.29, "rms_fermi_velocity_1e5_m_per_s": 6.2, "resistivity_times_mean_free_path_1e-16_ohm_m2": 18.0, "lowest_plasma_frequency_eV": 3.56, "highest_plasma_frequency_eV": 5.48, "resistivity_times_mean_free_path_along_best_axis_1e-16_ohm_m2": 12.7, "resistivity_times_mean_free_path_along_worst_axis_1e-16_ohm_m2": 22.8}, "structure": {"cell": {"a": 7.677, "c": 4.06}, "sites": [["Mg", "3f", 0.3623, 0, 0], ["Mg", "3g", 0.7655, 0, 0.5], ["Pd", "1a", 0, 0, 0], ["Bi", "2d", "1/3", "2/3", 0.5]], "relaxed_in": "r²SCAN", "starting_structure": "a calculated one from the Alexandria database"}, "ground_state": {"method": "r²SCAN", "program": "dft", "energy_above_hull_meV_per_atom": 32, "magnetic_order": "none"}, "notes_on_the_results": {"notes": ["The plasma frequency is 3.56 eV in the ab plane and 5.48 along c, with a root mean square of 4.29. On their own k-mesh, these sums have 0.42 states per eV and atom at the Fermi level.", "The resistivity times λ is 22.8 × 10⁻¹⁶ Ω m² in the ab plane and 12.7 along c, with a harmonic mean of 18.0."]}, "run_times": {"this_property": ["r²SCAN single point with band energies (9 atoms, 250 k-points, bands at 49 k-points): 21 s on 4 vCPUs (AMD EPYC).", "r²SCAN single point with band energies, 6 runs (9 atoms, 250 k-points): from 11 s (bands at 108 k-points) to 26 s (bands at 561 k-points) on 16 vCPUs (AMD EPYC), summing to 1.7 min.", "BoltzTraP2, band interpolation and Boltzmann transport, 4 runs (9 atoms, 7 bands): from 6 s (49 irreducible k-points) to 9 s (561 irreducible k-points) on 4 vCPUs (AMD EPYC), summing to 29 s.", "Together these used 31 vCPU-minutes."]}}